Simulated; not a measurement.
{"formula": "Mg3HfZr2N6", "space_group": "C2/m", "property": "orbital make-up of the electronic states", "method": {"name": "r²SCAN, with Löwdin's projections of the states", "program": "our DFT code", "known_error": "In our tests on 61 crystals, our DFT code and VASP agreed within 0.05 eV on a centre and 1 point on a share nine times in ten, but another choice of orbitals often changes a share by 10 to 60% of itself, and typically moves a centre by 0.1 eV, or by 0.3 for an early metal's d and 0.7 for a metal's p."}, "notes": ["Our DFT code projects the states on free atoms' orbitals, made orthogonal by Löwdin's method, and our own script averages over energy, so counts and shares are approximate.", "A shell's centre is the mean energy of the middle 80% of its filled states, over all its element's atoms, and its marks are the means around their 10% and 90% points. Its count includes its share of the bonds, so a formally empty shell has one too.", "What a shell has below the lowest energy that is counted, as in the 2s bands of N, O and F, is left out, so its count can be short.", "Energies are from the valence-band top, and states are counted down to −12 eV. A shell may have gaps between its marks, so its centre is a mean and needn't be a level. Weight in a distant band can pull a mark far out, and the centre too.", "The shares of the highest filled and the lowest empty state are means over any states that are degenerate with them. Those within 0.3 eV can differ, since a flatter band nearby can outweigh that state.", "The rest of the states lies in shells that aren't named, such as most elements' outer s, or in no orbital, as between the atoms. Most metals' empty p shells aren't projected on, so their neighbours' counts and shares take in part of that weight.", "These states are calculated without spin–orbit coupling, which would split Hf 5d.", "The remaining notes are on the crystal's structure and ground state.", "The gap in r²SCAN is typically 20 to 30% too narrow, by our tests."], "values": {"filled_shells": {"Hf 5d": {"electrons_per_atom": 2.0, "centre_eV": -3.2, "lower_mark_eV": -4.8, "upper_mark_eV": -1.5}, "Zr 4d": {"electrons_per_atom": 2.1, "centre_eV": -3.16, "lower_mark_eV": -4.8, "upper_mark_eV": -1.5}, "N 2p": {"electrons_per_atom": 4.5, "centre_eV": -2.39, "lower_mark_eV": -4.4, "upper_mark_eV": -0.8}}, "shares_within_0.3_eV_of_the_valence_band_top_percent": {"N 2p": 94, "Zr 4d": 1, "Hf 5d": 1, "the rest": 4}, "shares_within_0.3_eV_of_the_conduction_band_bottom_percent": {"Zr 4d": 54, "Hf 5d": 19, "N 2p": 17, "the rest": 10}, "shares_of_the_highest_filled_state_percent": {"N 2p": 97, "the rest": 3}, "shares_of_the_lowest_empty_state_percent": {"Zr 4d": 57, "Hf 5d": 19, "N 2p": 15, "the rest": 10}}, "structure": {"cell": {"a": 13.804, "b": 3.203, "c": 6.319, "beta": 102.13}, "sites": [["Mg", "2a", 0, 0, 0], ["Mg", "4i", 0.3338, 0, 0.6666], ["Hf", "2c", 0, 0, 0.5], ["Zr", "4i", 0.3335, 0, 0.1674], ["N", "4i", 0.1631, 0, 0.5884], ["N", "4i", 0.1691, 0, 0.0769], ["N", "4i", 0.4979, 0, 0.2587]], "relaxed_in": "r²SCAN", "starting_structure": "a calculated one from the Alexandria database"}, "ground_state": {"method": "r²SCAN", "program": "our DFT code", "energy_above_hull_meV_per_atom": 13, "magnetic_order": "none"}, "run_times": {"this_property": ["Our DFT code, r²SCAN single point with density of states (12 atoms, 256 k-points, 2,916-point k-mesh for the density of states): 29 s on 16 vCPUs (AMD EPYC)."]}}